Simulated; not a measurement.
{"material": "amorphous Lu₀.₉Si₀.₁O₁.₅₅ on Ge", "family": "amorphous insulators on silicon, germanium and other cubic channels", "design": {"channel": "Ge", "host": "Lu", "guest": "Si", "share": 0.1, "nitrogen": 0}, "what": "one periodic stack of amorphous Lu₀.₉Si₀.₁O₁.₅₅ and Ge(001), with two interfaces", "formula": "Lu44Ge88O92Si5", "method": "A stack is periodic, with two abrupt interfaces on Ge(001), and has no native oxide, interlayer, hydrogen or fixed charge. The insulator has just enough extra anions to take the electrons of the faces' cut bonds. The insulator was melted and quenched between the faces by the learned potential PET-MAD, with every mass set to 25 u, under restraints that keep the channel whole, its back bonds free of anions, the anions apart and the film unpolarised. Then r²SCAN relaxed it for up to about eight steps at one k-point, with the channel's inner planes held, and lined up the two sides by the potentials at their atoms. The insulator's edges are medians over 6 cells of the glass alone, which PET-MAD quenched and r²SCAN relaxed. They are from PBE0 with 1/ε∞ of exact exchange, in one snapshot of PET-MAD's zero-point and 300 K vibrations. The channel's edges are HSE06's at r²SCAN's lattice, with the valence edge raised as spin–orbit coupling raises r²SCAN's. The code is our DFT code, but for the channel's lattice and spin–orbit shift and the glass's ε∞, which are VASP's.", "check_against_measurements": {"summary": "This method failed its check, against internal photoemission from one group on 12 channels and photoemission from seven groups on silicon. Between channels, a change in the insulator's conduction edge over the channel's valence edge was 0.68 eV off (root mean square), where 0.5 was allowed and predicting no change gives 0.70. A change of insulator was 0.69 eV off for electrons, against 0.64, and 0.87 for holes, against 0.92. Without silica, both were about twice as far off as predicting no change. Against internal photoemission, the conduction edges of insulators other than silica lay 0.5 eV too low on silicon, on average, and 0.5 eV too high on germanium. Barriers for holes were 0.7 eV too high on average, and Al₂O₃'s and HfO₂'s on silicon 0.9 to 2.3 eV too high. Nine of the alloy channels weren't compared, SiGe among them. The channel's gap, which the barrier for electrons subtracts, is unchecked, as are the density, the permittivity and the bonds.", "properties": {}}, "caveats": ["The potential feels no long-range field, and it sets where the ions near the interface end up, and so the interface's dipole. Melting eight pairs again in r²SCAN moved their mean barriers by up to 0.7 eV, and the standard errors leave that out.", "A stack has a gap if r²SCAN gives it over 0.3 eV at its one k-point. The others are averaged in, and the mean is unsound if they are the majority.", "By our own rule, a cell is partly crystallised if its cations' strongest Bragg peak is over half a perfect crystal's. Glassy ones have 0.15 to 0.4 of it, and some lie between.", "The hybrid's gaps of these glasses can miss those of real films by about 2 eV either way. Silica's is 9.9 eV against a measured 8.9 (Afanas'ev and Stesmans, 2000)."], "this_stack": {"electron_barrier_ev": 3.291, "hole_barrier_ev": 1.97, "r2scan_gap_at_one_k_point_ev": 0.64}, "mean_of_all_stacks": {"electron_barrier_ev": 2.788, "hole_barrier_ev": 2.473, "percent_with_a_gap": 80.0}, "partly_crystallised": false, "strongest_bragg_peak_of_the_cations": 0.258, "mean_atom_of_the_channel_faces": {"bonds_to_insulator_anions": 2.0, "bonds_to_insulator_cations": 0.0, "bonds_along_the_face": 0.0, "share_with_under_four_bonds": 0.0}, "largest_force_left_ev_angstrom": 0.375, "quench_ps": 13.8, "structure_from_learned_potential": {"lattice_angstrom": [[11.361, 0.0, 0.0], [0.0, 11.361, 0.0], [0.0, 0.0, 31.269]], "sites_fractional": [["Ge", 0.9826, 0.0061, 0.452], ["Ge", 0.2892, 0.292, 0.4672], ["Ge", 0.0223, 0.5251, 0.462], ["Ge", 0.2161, 0.7542, 0.4557], ["Ge", 0.5225, 0.0167, 0.4574], ["Ge", 0.7272, 0.2295, 0.4532], ["Ge", 0.4963, 0.5058, 0.4553], ["Ge", 0.7747, 0.7809, 0.4508], ["Ge", 0.1364, 0.3843, 0.416], ["Ge", 0.3771, 0.1361, 0.4164], ["Ge", 0.1202, 0.8891, 0.4063], ["Ge", 0.3714, 0.6404, 0.4133], ["Ge", 0.6199, 0.3751, 0.4099], ["Ge", 0.8698, 0.1356, 0.4064], ["Ge", 0.6281, 0.8846, 0.4071], ["Ge", 0.8755, 0.6192, 0.4124], ["Ge", 0.008, 0.2592, 0.3664], ["Ge", 0.2566, 0.0091, 0.3657], ["Ge", 0.9981, 0.7495, 0.3644], ["Ge", 0.2547, 0.5059, 0.3659], ["Ge", 0.4972, 0.2507, 0.3646], ["Ge", 0.7533, 0.0046, 0.3615], ["Ge", 0.5009, 0.7538, 0.3649], ["Ge", 0.7492, 0.4987, 0.3655], ["Ge", 0.125, 0.125, 0.3179], ["Ge", 0.375, 0.375, 0.3179], ["Ge", 0.125, 0.625, 0.3179], ["Ge", 0.375, 0.875, 0.3179], ["Ge", 0.625, 0.125, 0.3179], ["Ge", 0.875, 0.375, 0.3179], ["Ge", 0.625, 0.625, 0.3179], ["Ge", 0.875, 0.875, 0.3179], ["Ge", 0.0, 0.0, 0.2725], ["Ge", 0.25, 0.25, 0.2725], ["Ge", 0.0, 0.5, 0.2725], ["Ge", 0.25, 0.75, 0.2725], ["Ge", 0.5, 0.0, 0.2725], ["Ge", 0.75, 0.25, 0.2725], ["Ge", 0.5, 0.5, 0.2725], ["Ge", 0.75, 0.75, 0.2725], ["Ge", 0.125, 0.375, 0.2271], ["Ge", 0.375, 0.125, 0.2271], ["Ge", 0.125, 0.875, 0.2271], ["Ge", 0.375, 0.625, 0.2271], ["Ge", 0.625, 0.375, 0.2271], ["Ge", 0.875, 0.125, 0.2271], ["Ge", 0.625, 0.875, 0.2271], ["Ge", 0.875, 0.625, 0.2271], ["Ge", 0.0, 0.25, 0.1817], ["Ge", 0.25, 0.0, 0.1817], ["Ge", 0.0, 0.75, 0.1817], ["Ge", 0.25, 0.5, 0.1817], ["Ge", 0.5, 0.25, 0.1817], ["Ge", 0.75, 0.0, 0.1817], ["Ge", 0.5, 0.75, 0.1817], ["Ge", 0.75, 0.5, 0.1817], ["Ge", 0.125, 0.125, 0.1362], ["Ge", 0.375, 0.375, 0.1362], ["Ge", 0.125, 0.625, 0.1362], ["Ge", 0.375, 0.875, 0.1362], ["Ge", 0.625, 0.125, 0.1362], ["Ge", 0.875, 0.375, 0.1362], ["Ge", 0.625, 0.625, 0.1362], ["Ge", 0.875, 0.875, 0.1362], ["Ge", 0.0107, 0.9902, 0.0924], ["Ge", 0.2501, 0.2493, 0.0918], ["Ge", 0.0004, 0.4986, 0.0877], ["Ge", 0.2522, 0.7473, 0.0882], ["Ge", 0.5015, 0.9978, 0.0899], ["Ge", 0.7528, 0.2492, 0.0914], ["Ge", 0.4993, 0.5016, 0.0927], ["Ge", 0.7532, 0.7461, 0.0906], ["Ge", 0.1257, 0.3653, 0.044], ["Ge", 0.3769, 0.1274, 0.047], ["Ge", 0.1274, 0.8689, 0.0412], ["Ge", 0.3771, 0.6171, 0.0441], ["Ge", 0.6268, 0.3814, 0.0493], ["Ge", 0.8893, 0.1211, 0.0516], ["Ge", 0.6249, 0.8669, 0.0456], ["Ge", 0.8789, 0.6293, 0.0418], ["Ge", 0.0259, 0.2122, 0.9999], ["Ge", 0.2476, 0.013, 0.0013], ["Ge", 0.9822, 0.7691, 0.9928], ["Ge", 0.2692, 0.4704, 0.0009], ["Ge", 0.4876, 0.2726, 0.005], ["Ge", 0.7765, 0.9826, 0.0103], ["Ge", 0.522, 0.7219, 0.999], ["Ge", 0.7359, 0.5128, 0.0012], ["Lu", 0.5286, 0.3231, 0.6593], ["Lu", 0.3707, 0.1097, 0.6745], ["O", 0.5279, 0.4334, 0.7896], ["O", 0.3295, 0.6453, 0.5538], ["Lu", 0.6087, 0.6203, 0.9007], ["Lu", 0.6603, 0.6499, 0.5506], ["O", 0.6186, 0.8906, 0.7237], ["O", 0.5491, 0.8049, 0.5739], ["O", 0.2449, 0.6582, 0.8465], ["Lu", 0.9057, 0.1566, 0.819], ["O", 0.7372, 0.058, 0.9633], ["O", 0.5488, 0.556, 0.5057], ["O", 0.7608, 0.5501, 0.875], ["O", 0.8468, 0.3666, 0.8108], ["O", 0.441, 0.6552, 0.7633], ["O", 0.8791, 0.4516, 0.7294], ["Lu", 0.4206, 0.3229, 0.9054], ["Lu", 0.9285, 0.0825, 0.5723], ["Si", 0.9144, 0.4551, 0.7789], ["O", 0.3014, 0.0217, 0.5704], ["O", 0.2618, 0.2655, 0.5226], ["O", 0.6622, 0.4373, 0.6887], ["O", 0.7091, 0.8896, 0.6461], ["Lu", 0.8844, 0.4119, 0.8759], ["Lu", 0.7481, 0.2432, 0.9494], ["O", 0.7932, 0.688, 0.6008], ["Lu", 0.3652, 0.8431, 0.5498], ["Lu", 0.1113, 0.6027, 0.8022], ["O", 0.3139, 0.1847, 0.7976], ["O", 0.4936, 0.9567, 0.5087], ["O", 0.516, 0.1971, 0.8646], ["O", 0.5115, 0.1137, 0.6267], ["O", 0.9017, 0.8694, 0.4671], ["Lu", 0.3856, 0.057, 0.8404], ["Lu", 0.084, 0.3153, 0.5491], ["O", 0.8788, 0.8882, 0.9813], ["O", 0.4721, 0.4901, 0.8889], ["O", 0.7515, 0.4859, 0.5679], ["O", 0.3338, 0.9725, 0.7164], ["O", 0.5132, 0.1982, 0.7141], ["O", 0.5292, 0.9784, 0.7976], ["Lu", 0.6712, 0.9302, 0.543], ["Lu", 0.1504, 0.6322, 0.9083], ["Si", 0.6961, 0.8124, 0.6895], ["Lu", 0.1676, 0.3037, 0.8184], ["O", 0.0718, 0.9448, 0.7255], ["O", 0.1436, 0.4759, 0.6895], ["O", 0.2148, 0.0256, 0.8727], ["O", 0.6437, 0.1068, 0.4768], ["Lu", 0.7216, 0.2988, 0.5603], ["O", 0.0157, 0.0444, 0.5052], ["O", 0.2058, 0.0259, 0.648], ["Lu", 0.2001, 0.8519, 0.6796], ["Lu", 0.1015, 0.1487, 0.9014], ["O", 0.9995, 0.2433, 0.6805], ["O", 0.9082, 0.5975, 0.7905], ["Lu", 0.8661, 0.6918, 0.8518], ["Si", 0.1787, 0.0324, 0.597], ["O", 0.3854, 0.4153, 0.4816], ["O", 0.2083, 0.5207, 0.9547], ["O", 0.6217, 0.6878, 0.681], ["Lu", 0.8324, 0.3311, 0.6787], ["O", 0.2929, 0.9212, 0.7979], ["O", 0.7414, 0.7918, 0.8953], ["O", 0.4349, 0.4438, 0.7075], ["O", 0.0125, 0.7287, 0.941], ["O", 0.7448, 0.2547, 0.8837], ["Lu", 0.4158, 0.5627, 0.8244], ["Lu", 0.9081, 0.8264, 0.6204], ["O", 0.8606, 0.8998, 0.5583], ["O", 0.1183, 0.162, 0.5896], ["O", 0.4438, 0.918, 0.8859], ["O", 0.2535, 0.7976, 0.9151], ["Lu", 0.5759, 0.5374, 0.7381], ["O", 0.7762, 0.8089, 0.8083], ["O", 0.5359, 0.7006, 0.8476], ["Lu", 0.6626, 0.0707, 0.7516], ["O", 0.3753, 0.3646, 0.9801], ["O", 0.2534, 0.2721, 0.8845], ["O", 0.2555, 0.2188, 0.7127], ["O", 0.7854, 0.426, 0.9589], ["O", 0.2211, 0.8382, 0.5036], ["O", 0.3585, 0.7537, 0.6951], ["O", 0.1348, 0.6725, 0.7399], ["Lu", 0.9183, 0.8446, 0.7662], ["O", 0.8322, 0.7791, 0.7052], ["O", 0.0538, 0.4286, 0.7851], ["Si", 0.3768, 0.8612, 0.9259], ["Lu", 0.9322, 0.5289, 0.5782], ["Lu", 0.7098, 0.5527, 0.6373], ["Lu", 0.19, 0.6384, 0.6011], ["Lu", 0.6216, 0.8636, 0.8424], ["O", 0.0021, 0.4631, 0.5128], ["O", 0.4722, 0.7628, 0.9471], ["O", 0.7004, 0.1708, 0.8079], ["O", 0.2923, 0.8075, 0.6138], ["O", 0.6281, 0.6152, 0.9774], ["O", 0.0305, 0.7877, 0.8238], ["O", 0.7855, 0.298, 0.4964], ["O", 0.9502, 0.2329, 0.9518], ["Lu", 0.0249, 0.8372, 0.5261], ["Lu", 0.4041, 0.3154, 0.7583], ["O", 0.9008, 0.0229, 0.6378], ["O", 0.0642, 0.7293, 0.6535], ["O", 0.7293, 0.0951, 0.5705], ["O", 0.8557, 0.0224, 0.7652], ["O", 0.6833, 0.0334, 0.8745], ["Lu", 0.433, 0.8476, 0.7522], ["Lu", 0.194, 0.8532, 0.8481], ["O", 0.5229, 0.3217, 0.5637], ["O", 0.0139, 0.5539, 0.8703], ["O", 0.0785, 0.9369, 0.5835], ["O", 0.2812, 0.4475, 0.793], ["Lu", 0.4481, 0.7101, 0.6344], ["Lu", 0.82, 0.9537, 0.9114], ["Lu", 0.2943, 0.577, 0.7111], ["O", 0.9482, 0.0444, 0.8766], ["O", 0.0205, 0.6941, 0.5685], ["Lu", 0.6978, 0.0835, 0.6384], ["O", 0.5564, 0.2482, 0.9554], ["O", 0.1404, 0.1123, 0.9757], ["O", 0.1142, 0.4456, 0.5948], ["O", 0.7005, 0.281, 0.6307], ["Lu", 0.0026, 0.5884, 0.6961], ["O", 0.5464, 0.5649, 0.6009], ["O", 0.3258, 0.5727, 0.642], ["Lu", 0.947, 0.0772, 0.7012], ["Lu", 0.1621, 0.3161, 0.6588], ["Si", 0.6542, 0.1661, 0.8564], ["O", 0.9141, 0.2762, 0.5728], ["Lu", 0.4291, 0.4872, 0.5536], ["O", 0.7665, 0.1497, 0.7002], ["Lu", 0.2059, 0.067, 0.7564], ["O", 0.0157, 0.2741, 0.862], ["O", 0.3525, 0.9583, 0.9646], ["O", 0.8923, 0.4973, 0.6459], ["Lu", 0.4025, 0.1868, 0.5746], ["O", 0.0647, 0.1621, 0.7855], ["O", 0.3415, 0.2723, 0.6304], ["O", 0.7106, 0.7727, 0.5022], ["O", 0.0957, 0.663, 0.4758]]}, "structure_after_r2scan": {"lattice_angstrom": [[11.361, 0.0, 0.0], [0.0, 11.361, 0.0], [0.0, 0.0, 31.269]], "sites_fractional": [["Ge", 0.9776, 0.0043, 0.4528], ["Ge", 0.2823, 0.2717, 0.4583], ["Ge", 0.0224, 0.5114, 0.456], ["Ge", 0.2083, 0.7467, 0.4528], ["Ge", 0.5257, 0.0177, 0.4618], ["Ge", 0.7184, 0.2443, 0.449], ["Ge", 0.479, 0.4924, 0.4536], ["Ge", 0.7714, 0.7792, 0.4533], ["Ge", 0.1344, 0.3753, 0.4109], ["Ge", 0.3804, 0.1215, 0.4139], ["Ge", 0.1153, 0.8879, 0.4057], ["Ge", 0.3674, 0.6364, 0.4127], ["Ge", 0.61, 0.3797, 0.4055], ["Ge", 0.8644, 0.1348, 0.4075], ["Ge", 0.6282, 0.8846, 0.4099], ["Ge", 0.8694, 0.6169, 0.4132], ["Ge", 0.0028, 0.2533, 0.3646], ["Ge", 0.2529, 0.004, 0.3641], ["Ge", 0.9937, 0.7471, 0.3645], ["Ge", 0.2535, 0.5033, 0.3641], ["Ge", 0.4938, 0.2454, 0.3627], ["Ge", 0.7507, 0.0029, 0.362], ["Ge", 0.5, 0.7537, 0.3656], ["Ge", 0.7472, 0.4996, 0.3638], ["Ge", 0.125, 0.125, 0.3179], ["Ge", 0.375, 0.375, 0.3179], ["Ge", 0.125, 0.625, 0.3179], ["Ge", 0.375, 0.875, 0.3179], ["Ge", 0.625, 0.125, 0.3179], ["Ge", 0.875, 0.375, 0.3179], ["Ge", 0.625, 0.625, 0.3179], ["Ge", 0.875, 0.875, 0.3179], ["Ge", 0.0, 0.0, 0.2725], ["Ge", 0.25, 0.25, 0.2725], ["Ge", 0.0, 0.5, 0.2725], ["Ge", 0.25, 0.75, 0.2725], ["Ge", 0.5, 0.0, 0.2725], ["Ge", 0.75, 0.25, 0.2725], ["Ge", 0.5, 0.5, 0.2725], ["Ge", 0.75, 0.75, 0.2725], ["Ge", 0.125, 0.375, 0.2271], ["Ge", 0.375, 0.125, 0.2271], ["Ge", 0.125, 0.875, 0.2271], ["Ge", 0.375, 0.625, 0.2271], ["Ge", 0.625, 0.375, 0.2271], ["Ge", 0.875, 0.125, 0.2271], ["Ge", 0.625, 0.875, 0.2271], ["Ge", 0.875, 0.625, 0.2271], ["Ge", 0.0, 0.25, 0.1817], ["Ge", 0.25, 0.0, 0.1817], ["Ge", 0.0, 0.75, 0.1817], ["Ge", 0.25, 0.5, 0.1817], ["Ge", 0.5, 0.25, 0.1817], ["Ge", 0.75, 0.0, 0.1817], ["Ge", 0.5, 0.75, 0.1817], ["Ge", 0.75, 0.5, 0.1817], ["Ge", 0.125, 0.125, 0.1362], ["Ge", 0.375, 0.375, 0.1362], ["Ge", 0.125, 0.625, 0.1362], ["Ge", 0.375, 0.875, 0.1362], ["Ge", 0.625, 0.125, 0.1362], ["Ge", 0.875, 0.375, 0.1362], ["Ge", 0.625, 0.625, 0.1362], ["Ge", 0.875, 0.875, 0.1362], ["Ge", 0.0101, 0.9918, 0.0918], ["Ge", 0.2506, 0.2487, 0.0912], ["Ge", 0.0007, 0.4977, 0.0878], ["Ge", 0.252, 0.7477, 0.0881], ["Ge", 0.5017, 0.9972, 0.0897], ["Ge", 0.7534, 0.2493, 0.091], ["Ge", 0.4987, 0.5019, 0.0923], ["Ge", 0.7519, 0.7469, 0.0901], ["Ge", 0.1268, 0.3658, 0.0425], ["Ge", 0.3774, 0.1263, 0.0457], ["Ge", 0.1277, 0.8708, 0.0404], ["Ge", 0.3766, 0.6171, 0.0426], ["Ge", 0.6257, 0.3802, 0.0485], ["Ge", 0.8894, 0.1222, 0.0493], ["Ge", 0.6252, 0.8685, 0.0436], ["Ge", 0.8771, 0.6276, 0.0415], ["Ge", 0.0261, 0.2147, 0.9969], ["Ge", 0.2469, 0.0151, 0.999], ["Ge", 0.9826, 0.7675, 0.9933], ["Ge", 0.272, 0.4684, 0.9985], ["Ge", 0.4883, 0.2709, 0.0037], ["Ge", 0.7789, 0.9817, 0.0081], ["Ge", 0.5203, 0.7235, 0.9974], ["Ge", 0.7313, 0.5139, 0.0004], ["Lu", 0.5157, 0.3516, 0.6451], ["Lu", 0.3744, 0.0987, 0.6645], ["O", 0.5241, 0.4222, 0.7822], ["O", 0.302, 0.6293, 0.544], ["Lu", 0.616, 0.6058, 0.8988], ["Lu", 0.647, 0.6254, 0.5456], ["O", 0.6184, 0.8919, 0.7172], ["O", 0.5231, 0.7664, 0.5716], ["O", 0.2482, 0.6518, 0.8437], ["Lu", 0.9172, 0.1503, 0.8156], ["O", 0.7439, 0.0573, 0.9607], ["O", 0.5284, 0.5373, 0.5038], ["O", 0.7669, 0.5423, 0.8707], ["O", 0.8506, 0.358, 0.8083], ["O", 0.449, 0.654, 0.7625], ["O", 0.8771, 0.4433, 0.726], ["Lu", 0.4273, 0.3131, 0.903], ["Lu", 0.9188, 0.07, 0.5717], ["Si", 0.913, 0.4479, 0.7756], ["O", 0.2889, 0.0019, 0.5662], ["O", 0.2577, 0.2238, 0.5109], ["O", 0.6626, 0.4409, 0.683], ["O", 0.6852, 0.8926, 0.6372], ["Lu", 0.8925, 0.4054, 0.8733], ["Lu", 0.7499, 0.2433, 0.9483], ["O", 0.7599, 0.709, 0.5957], ["Lu", 0.351, 0.8213, 0.5489], ["Lu", 0.1099, 0.5952, 0.8012], ["O", 0.3239, 0.1819, 0.7896], ["O", 0.4916, 0.9718, 0.5142], ["O", 0.5236, 0.1897, 0.8614], ["O", 0.504, 0.0643, 0.6144], ["O", 0.9034, 0.8636, 0.4665], ["Lu", 0.3905, 0.056, 0.8354], ["Lu", 0.0876, 0.2769, 0.5392], ["O", 0.8794, 0.8846, 0.9794], ["O", 0.4806, 0.4774, 0.8847], ["O", 0.7543, 0.4782, 0.5649], ["O", 0.339, 0.9596, 0.7089], ["O", 0.512, 0.2047, 0.6956], ["O", 0.5364, 0.9691, 0.7941], ["Lu", 0.6732, 0.8929, 0.5641], ["Lu", 0.1537, 0.6311, 0.9066], ["Si", 0.6878, 0.814, 0.6811], ["Lu", 0.1757, 0.2988, 0.811], ["O", 0.0744, 0.935, 0.722], ["O", 0.1554, 0.4751, 0.6788], ["O", 0.2185, 0.0227, 0.8661], ["O", 0.6228, 0.137, 0.4738], ["Lu", 0.7125, 0.2879, 0.5561], ["O", 0.0079, 0.0587, 0.5037], ["O", 0.199, 0.0087, 0.6446], ["Lu", 0.1997, 0.8351, 0.6763], ["Lu", 0.112, 0.1453, 0.8971], ["O", 0.9968, 0.2398, 0.6726], ["O", 0.9049, 0.5895, 0.7872], ["Lu", 0.8664, 0.6883, 0.8472], ["Si", 0.1703, 0.0139, 0.5941], ["O", 0.3681, 0.3964, 0.4745], ["O", 0.2147, 0.5141, 0.9508], ["O", 0.6164, 0.6878, 0.6759], ["Lu", 0.8244, 0.3239, 0.6756], ["O", 0.2993, 0.9178, 0.7923], ["O", 0.7499, 0.7875, 0.892], ["O", 0.433, 0.4494, 0.7007], ["O", 0.0195, 0.7219, 0.9427], ["O", 0.7493, 0.2491, 0.8828], ["Lu", 0.4204, 0.5547, 0.8212], ["Lu", 0.9097, 0.8123, 0.6203], ["O", 0.863, 0.8887, 0.5567], ["O", 0.1056, 0.1411, 0.5866], ["O", 0.4439, 0.9149, 0.8822], ["O", 0.2535, 0.7977, 0.9113], ["Lu", 0.5775, 0.5336, 0.7336], ["O", 0.7777, 0.8074, 0.8032], ["O", 0.5422, 0.6896, 0.8471], ["Lu", 0.6842, 0.0503, 0.7523], ["O", 0.3766, 0.3607, 0.9779], ["O", 0.2648, 0.264, 0.8774], ["O", 0.2594, 0.2114, 0.705], ["O", 0.7746, 0.4296, 0.9567], ["O", 0.2094, 0.8315, 0.4999], ["O", 0.3502, 0.7254, 0.6923], ["O", 0.1235, 0.6632, 0.7376], ["Lu", 0.9281, 0.834, 0.7604], ["O", 0.8273, 0.7857, 0.6935], ["O", 0.0535, 0.4227, 0.7802], ["Si", 0.3756, 0.863, 0.923], ["Lu", 0.9391, 0.4802, 0.5707], ["Lu", 0.7205, 0.5569, 0.633], ["Lu", 0.181, 0.614, 0.5986], ["Lu", 0.6235, 0.8554, 0.8412], ["O", 0.0127, 0.4346, 0.504], ["O", 0.4686, 0.7668, 0.9462], ["O", 0.7125, 0.1606, 0.8067], ["O", 0.286, 0.7775, 0.6119], ["O", 0.6246, 0.6163, 0.9757], ["O", 0.0331, 0.782, 0.8192], ["O", 0.7667, 0.3244, 0.4912], ["O", 0.9519, 0.2424, 0.9489], ["Lu", 0.0179, 0.8111, 0.5255], ["Lu", 0.4132, 0.301, 0.7455], ["O", 0.8987, 0.0047, 0.6369], ["O", 0.0605, 0.7155, 0.65], ["O", 0.7253, 0.0849, 0.5711], ["O", 0.8676, 0.0125, 0.762], ["O", 0.6877, 0.0254, 0.8728], ["Lu", 0.438, 0.8435, 0.7477], ["Lu", 0.1996, 0.8482, 0.8424], ["O", 0.5153, 0.3103, 0.5621], ["O", 0.0175, 0.5533, 0.8675], ["O", 0.0745, 0.9129, 0.5809], ["O", 0.2777, 0.459, 0.7826], ["Lu", 0.4446, 0.6808, 0.6325], ["Lu", 0.8269, 0.9503, 0.9091], ["Lu", 0.2874, 0.5623, 0.7193], ["O", 0.9548, 0.0423, 0.874], ["O", 0.0092, 0.6605, 0.5643], ["Lu", 0.6774, 0.0902, 0.639], ["O", 0.5577, 0.2411, 0.9546], ["O", 0.14, 0.115, 0.9728], ["O", 0.1227, 0.4112, 0.5857], ["O", 0.692, 0.2782, 0.6265], ["Lu", 0.0071, 0.5708, 0.6919], ["O", 0.5514, 0.5349, 0.6008], ["O", 0.3377, 0.5276, 0.6218], ["Lu", 0.9519, 0.0723, 0.6963], ["Lu", 0.1648, 0.3043, 0.6496], ["Si", 0.6623, 0.1586, 0.8549], ["O", 0.9096, 0.2704, 0.5644], ["Lu", 0.4022, 0.4724, 0.5582], ["O", 0.7692, 0.1445, 0.6992], ["Lu", 0.2128, 0.0596, 0.7493], ["O", 0.0273, 0.2698, 0.8568], ["O", 0.3459, 0.9656, 0.9594], ["O", 0.8974, 0.4894, 0.64], ["Lu", 0.4153, 0.1497, 0.5634], ["O", 0.0735, 0.1584, 0.7795], ["O", 0.3386, 0.2454, 0.6189], ["O", 0.7022, 0.7647, 0.503], ["O", 0.0875, 0.653, 0.4695]]}, "definitions": "The barrier for holes is the channel's valence edge less the insulator's, and that for electrons is the insulator's conduction edge less the channel's. By our own rule, the glass's valence edge passes over one filled level for every 20 anions, which in oxides usually puts it 0.2 to 0.7 eV under the highest, and with nitrogen can put it further. Its conduction edge passes over up to as many empty levels that are spread over fewer than ten atoms.", "run_times": ["r²SCAN and HSE06 on the channel's crystal in our DFT code (8 atoms): 44 s on 16 vCPUs (Intel Xeon).", "melt, quench and vibrations of the glass with PET-MAD, 6 runs (102 atoms): 2,100 to 2,197 s each on 4 vCPUs (AMD EPYC).", "r²SCAN relaxation of the glass in our DFT code, 6 runs (102 atoms): 210 to 1,377 s each on 16 vCPUs (AMD EPYC, Intel Xeon).", "levels of the glass in our DFT code, once with HSE06 and twice with dielectric-dependent PBE0, 6 runs (102 atoms): 785 to 1,165 s each on 16 vCPUs (AMD EPYC, Intel Xeon).", "melt and quench of the insulator on the channel with PET-MAD, 10 runs (229 atoms): 571 to 1,456 s each on 16 vCPUs (AMD EPYC, Intel Xeon).", "r²SCAN relaxation of the stack in our DFT code, 10 runs (229 atoms): 419 to 1,132 s each on 16 vCPUs (Intel Xeon)."]}